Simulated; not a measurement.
{"formula": "Co2Si", "space_group": "Pnma", "property": "relaxed structure and formation energy", "method": {"name": "r²SCAN", "program": "dft", "known_error": "On magnetic metals in our tests, it missed measured formation enthalpies by 0.08 eV per atom and volumes by 2% on average."}, "notes": ["A learned potential took the relaxation's first steps, and DFT finished it. No distortion of lower symmetry was looked for, except any that an order of spins or orbitals brings, so the crystal may be unstable against one.", "The hull is built from a list of measured and predicted phases of these elements, in the same method. Most of those were relaxed by a learned potential and then loosely by DFT, which in a few left the potential's cell as it was.", "In our tests the cohesive energies of 22 transition metals missed by 0.4 eV per atom on average, and a compound carries its elements' errors in proportion.", "The states at the Fermi level are averaged over about 0.1 eV.", "A label such as Co1 counts that element's sites, in the structure's order.", "The formation energy is relative to ferromagnetic fcc Co (lower in r²SCAN than its usual form) and diamond Si.", "r²SCAN puts the magnetic metals Cr, Fe and Co too low in energy beside many of their compounds, so one that has been made can seem unstable, most of all where that element is among its competing phases. In our tests, the formation energies of CoSb, Co₂P, Zr₂Co, HfCo₂, FeGe, FeSi and Cr₃Si lay about 0.1 to 0.2 eV per atom above measured ones, but those of Pt's alloys with Cr or Fe (CrPt₃, FePt, FePt₃ and Fe₃Pt) lay about as far below.", "r²SCAN can give a metal moments that are too large, or that the real one lacks, and can choose the wrong order."], "values": {"formation_energy_eV_per_atom": -0.316, "energy_above_hull_meV_per_atom": 4, "cohesive_energy_eV_per_atom": 5.02, "band_gap_eV": 0.0, "states_at_fermi_level_per_eV_per_atom": 0.47, "unenhanced_sommerfeld_coefficient_mJ_per_K2_per_mol_of_atoms": 1.11, "density_g_per_cm3": 7.74, "volume_Å3_per_atom": 10.44, "magnetic_order": "ferromagnetic", "kind_of_order_is_decided_in_this_method": true, "net_moment_μB_per_formula_unit": 1.53, "dimensions_of_bonding": 3, "is_polar": false, "nearest_neighbours_Å": {"Co–Si": 2.27}, "neighbours": {"Co1": "5 Si (2 at 2.33, 1 at 2.40 and 2 at 2.56 Å) and 8 Co at 2.46 to 2.65 Å", "Co2": "5 Si at 2.27 to 2.58 Å and 8 Co at 2.48 to 2.65 Å", "Si": "10 Co at 2.27 to 2.58 Å"}, "shortest_distances_of_other_pairs_Å": {"Si–Si": 3.05}, "lowest_mixture_of_other_formulas": [{"formula": "Co3Si", "space_group": "Fm-3m", "share_of_atoms": 0.667, "formation_energy_eV_per_atom": -0.24, "structure_is_by_analogy": true}, {"formula": "CoSi", "space_group": "P2_13", "share_of_atoms": 0.333, "formation_energy_eV_per_atom": -0.479, "structure_is_from": "the Materials Project"}], "energy_above_that_mixture_meV_per_atom": 4}, "measured": ["Measured at an unlisted temperature: a = 4.918 Å, b = 3.738 Å and c = 7.109 Å (Wyckoff, Crystal Structures, volume 1, 1963; COD 9009209). The relaxed volume is 4.2% smaller. In the measured cell, the relaxed fractional coordinates put every atom within 0.06 Å of its measured place.", "The measured enthalpy of formation is −0.425 ± 0.021 eV per atom, at 298 K, by Knudsen effusion mass spectrometry, taken here to be of the form with space group Pnma (Lexa et al., Chemistry of Materials, 1996).", "The measured resistivity is about 66 μΩ cm, the intrinsic resistivity, at 300 K (quoted by Phillips et al., 1989).", "A measured enthalpy of formation is usually for about 298 K, and from the elements in their standard states. It includes zero-point motion and the heat that the compound and its elements take up from 0 K, which a calculated formation energy leaves out.", "Measured: band gap 0 eV (metallic, no gap).", "Measured: density 7.28 g/cm³ (C37).", "Measured: formation enthalpy -123 kJ/mol (give or take 0.021, at 298 K, by Knudsen effusion mass spectrometry).", "Measured: formation enthalpy -27.6 kcal/mol (298 K, listed as formation energy).", "Measured: volume 10.89 Å³/atom (diffraction)."], "structure": {"cell": {"a": 4.853, "b": 3.705, "c": 6.966}, "sites": [["Co", "4c", 0.0353, 0.25, 0.2211], ["Co", "4c", 0.1727, 0.25, 0.5633], ["Si", "4c", 0.2009, 0.25, 0.8961]], "relaxed_in": "r²SCAN", "before_relaxation": {"source": "a measured one from the Crystallography Open Database", "space_group": "Pnma", "cell": {"a": 4.918, "b": 3.738, "c": 7.109}, "sites": [["Co", "4c", 0.038, 0.25, 0.218], ["Co", "4c", 0.174, 0.25, 0.562], ["Si", "4c", 0.202, 0.25, 0.889]]}}, "notes_on_the_results": {"notes": ["Learned potentials relaxed some other structures of this formula and put them higher, and DFT didn't calculate them, so one may still be lower. The nearest are in space groups P-3m1 and P6_3/mmc, and are estimated to lie about 25 and 120 meV per atom higher.", "The relaxed crystal is itself among the listed phases, one from the Materials Project, and the Materials Project or the COD lists a sample in its space group."]}, "run_times": {"relaxation_and_ground_state": ["r²SCAN single point, 8 runs (12 atoms): from 10 s (336 k-points, light settings) to 14 min (336 k-points, spin-polarised, light settings) on 4 vCPUs (AMD EPYC), summing to 20 min.", "r²SCAN single point, 15 runs (spin-polarised): from 13 s (12 atoms, 400 k-points, light settings) to 2.1 min (24 atoms, 350 k-points) on 16 vCPUs, summing to 11 min.", "r²SCAN relaxation, 3 runs (spin-polarised): from 63 s (12 atoms, 320 k-points, 7 steps) to 5.4 min (12 atoms, 320 k-points, 2 steps) on 16 vCPUs, summing to 11 min.", "r²SCAN relaxation, with its SCF unconverged (12 atoms, 320 k-points, spin-polarised): 1.7 min on 16 vCPUs (AMD EPYC).", "r²SCAN single point with band energies (12 atoms, 700 k-points, bands at 310 k-points, spin-polarised): 48 s on 16 vCPUs (AMD EPYC).", "Together these used 7.9 vCPU-hours."]}}